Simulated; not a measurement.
{"formula": "CsRuH2Cl8", "space_group": "C2/m", "property": "electric field gradients and quadrupole couplings", "method": {"name": "r²SCAN+rVV10", "program": "dft", "known_error": "In our tests on 74 crystals, none a known magnet or with a U, 83 quadrupole couplings lay typically 10% from the measured ones, but small ones can be far off, and in four salts with nearly degenerate d orbitals Fe's Mössbauer splittings were mostly 1.6 to 3 times too large."}, "notes": ["The gradients are for atoms at rest. Vzz is the tensor's principal value of largest size. A coupling is the size of eQVzz/h, for the isotope's tabulated quadrupole moment Q (Stone, IAEA, INDC(NDS)-0833, 2021). A site's number counts its element's sites in the structure's order.", "The gradients are those of the magnetic state, whose order, uneven filling of the orbitals or slight distortion can give a site a gradient or an asymmetry that the structure's symmetry forbids. Where it makes a site's atoms differ, the largest is given. An NQR line leaves out the hyperfine field of that order, which would split it.", "Our tests had no ²H.", "The remaining notes are on the crystal's structure and ground state.", "Without a U, the gap in r²SCAN+rVV10 of a compound with moments on an open d shell can be several times too narrow.", "r²SCAN+rVV10 can choose the wrong magnetic order, or give one to a crystal that really has none."], "caution": "Some of these results are doubtful; see the notes after them.", "structure": {"cell": {"a": 10.468, "b": 6.725, "c": 9.126, "beta": 105.61}, "sites": [["Cs", "2a", 0, 0, 0], ["Ru", "2c", 0, 0, 0.5], ["H", "4i", 0.2882, 0, 0.7662], ["Cl", "4i", 0.2252, 0, 0.5224], ["Cl", "4i", 0.3274, 0, 0.9159], ["Cl", "8j", 0.0307, 0.2448, 0.6827]], "relaxed_in": "r²SCAN+rVV10", "starting_structure": "a calculated one from the Alexandria database"}, "values": {"sites": {"Cs": {"Vzz_1e21_V_per_m2": 6.54, "asymmetry": 0.85, "isotope": "133Cs", "quadrupole_coupling_size_MHz": 0.542, "highest_NQR_line_MHz": 0.107}, "Ru": {"Vzz_1e21_V_per_m2": 1.37, "asymmetry": 0.37, "isotope": "101Ru", "quadrupole_coupling_size_MHz": 15.3, "highest_NQR_line_MHz": 4.46}, "H": {"Vzz_1e21_V_per_m2": 1.98, "asymmetry": 0.01, "isotope": "2H", "quadrupole_coupling_size_MHz": 0.137, "highest_NQR_line_MHz": 0.103}, "Cl1": {"Vzz_1e21_V_per_m2": 17.7, "asymmetry": 0.21, "Vzz_axis": "towards a neighbouring Ru", "isotope": "35Cl", "quadrupole_coupling_size_MHz": 35.0, "highest_NQR_line_MHz": 17.6}, "Cl2": {"Vzz_1e21_V_per_m2": 27.4, "asymmetry": 0.05, "Vzz_axis": "towards a neighbouring H", "isotope": "35Cl", "quadrupole_coupling_size_MHz": 54.1, "highest_NQR_line_MHz": 27.1}, "Cl3": {"Vzz_1e21_V_per_m2": 18.8, "asymmetry": 0.01, "Vzz_axis": "towards a neighbouring Ru", "isotope": "35Cl", "quadrupole_coupling_size_MHz": 37.1, "highest_NQR_line_MHz": 18.6}}}, "ground_state": {"method": "r²SCAN+rVV10", "program": "dft", "energy_above_hull_meV_per_atom": 17, "magnetic_order": "antiferromagnetic"}, "notes_on_the_results": {"notes": ["By Löwdin's projections, Cl1's p orbital along the axis of Vzz holds 1.58 electrons, and the two across it 1.85 each on average; Cl2's p orbital along the axis of Vzz holds 1.42 electrons, and the two across it 1.94 each on average; Cl3's p orbital along the axis of Vzz holds 1.58 electrons, and the two across it 1.86 each on average. These counts move charge from anions to cations, so they compare only between sites with like neighbours, and to about 0.03 electron. In our tests such counts followed large changes of a gradient, but not always those of about 10%.", "Where the asymmetry is near 1, Vzz's sign and axis say little.", "The remaining notes are on the crystal's structure and ground state.", "A non-collinear magnetic order, of which none was calculated, is likely to be lower.", "The ground state leaves out spin–orbit coupling, which is strong on Ru, and can change or remove the moments, and with them the order and any gap."]}, "run_times": {"this_property": ["r²SCAN+rVV10 single point with electric field gradients (24 atoms, 72 k-points, spin-polarised): 44 s on 16 vCPUs (Intel Xeon).", "r²SCAN+rVV10 single point (24 atoms, 72 k-points, spin-polarised): 88 s on 16 vCPUs (Intel Xeon).", "Together these used 35 vCPU-minutes."]}}